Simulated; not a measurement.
{"formula": "CsRbUCl6", "space_group": "P-31c", "property": "relaxed structure and formation energy", "method": {"name": "r²SCAN+U (U = 1 eV on uranium)", "program": "dft", "known_error": "On oxides and halides of Ce and uranium in our tests, it missed measured formation enthalpies by 0.04 eV per atom on average."}, "notes": ["A learned potential took the relaxation's first steps, and DFT finished it. No distortion of lower symmetry was looked for, except any that an order of spins or orbitals brings, so the crystal may be unstable against one.", "The values with spin–orbit coupling rest on a further run, with no atom moved and the spins started along c. All the others leave it out.", "The hull is built from a list of measured and predicted phases of these elements, in the same method. Most of those were relaxed by a learned potential and then loosely by DFT, which in a few left the potential's cell as it was.", "The energies of the metals with a U, and of O₂, F₂ and Cl₂, each have a shift that is fitted to measured formation enthalpies.", "The formation energy is relative to bcc Cs, bcc Rb, uranium's fitted energy and Cl₂'s fitted energy.", "Our list of phases has no other structure of this formula, so none was compared.", "The moments on uranium are the spins alone, without the orbital moment, which opposes the spin and is usually as large or larger. The real moments on uranium, and their order, may be quite different, or they may vanish.", "Uranium has no stable isotope, so this crystal is radioactive.", "The formation energy isn't corrected for spin–orbit coupling.", "In our tests on UO₂, CeO₂ and CeF₃, the gap in r²SCAN+U was about 1 to 3 eV too narrow (against the measured gaps in Chen and Kaltsoyannis, J. Phys. Chem. C 126, 11426, 2022; Lukens et al., Chemical Science, 2023; and Itoh et al., Journal of Luminescence, 2009).", "With spin–orbit coupling a gap in r²SCAN+U is usually too narrow, so it needn't be nearer the real one than the gap without.", "r²SCAN+U can choose the wrong magnetic order, or give one to a crystal that really has none."], "caution": "Some of these results are doubtful; see the notes after them.", "values": {"formation_energy_eV_per_atom": -2.219, "energy_above_hull_meV_per_atom": 39, "band_gap_eV": 1.92, "gap_is_direct": true, "least_direct_gap_eV": 1.92, "density_g_per_cm3": 3.24, "volume_Å3_per_atom": 38.09, "magnetic_order": "ferromagnetic", "kind_of_order_is_decided_in_this_method": false, "net_moment_μB_per_formula_unit": 2.0, "band_gap_with_spin_orbit_eV": 1.56, "dimensions_of_bonding": 3, "is_polar": false, "nearest_neighbours_Å": {"U–Cl": 2.64, "Rb–Cl": 3.34, "Cs–Cl": 3.52}, "neighbours": {"Cs": "6 Cl at 3.52 Å", "Rb": "6 Cl at 3.34 Å", "U": "6 Cl at 2.64 Å [UCl₆ octahedron]", "Cl": "1 U at 2.64 Å, 1 Rb at 3.34 Å and 1 Cs at 3.52 Å"}, "lowest_mixture_of_other_formulas": [{"formula": "Cs2UCl6", "space_group": "P-3m1", "share_of_atoms": 0.5, "formation_energy_eV_per_atom": -2.285, "structure_is_from": "the Materials Project"}, {"formula": "Rb2UCl6", "space_group": "P-3m1", "share_of_atoms": 0.5, "formation_energy_eV_per_atom": -2.231, "structure_is_by_analogy": true}], "energy_above_that_mixture_meV_per_atom": 39}, "structure": {"cell": {"a": 8.295, "c": 11.505}, "sites": [["Cs", "2c", "1/3", "2/3", 0.25], ["Rb", "2b", 0, 0, 0], ["U", "2d", "2/3", "1/3", 0.25], ["Cl", "12i", 0.0784, 0.4005, 0.6185]], "relaxed_in": "r²SCAN+U (U = 1 eV on uranium)", "before_relaxation": {"source": "a calculated one from the Alexandria database", "space_group": "P-31c", "cell": {"a": 8.278, "c": 12.293}, "sites": [["Cs", "2c", "1/3", "2/3", 0.25], ["Rb", "2b", 0, 0, 0], ["U", "2d", "2/3", "1/3", 0.25], ["Cl", "12i", 0.0778, 0.4007, 0.6268]]}}, "notes_on_the_results": {"notes": ["The magnetic order is undecided, since the lowest states are too close to rank with confidence. The spins lie 7.5 Å or more apart and hardly couple, so they would be paramagnetic at all but the lowest temperatures.", "Occupations of the f shells' natural orbitals, out of 1 for each spin, with U = 1 eV on uranium: U, majority 1.00 × 2, 0.14 × 2, 0.07, 0.04 × 2 and minority 0.09 × 3, 0.04 × 2, 0.03, 0.00. These 5f orbitals are found without spin–orbit coupling, which would mix them, so the real states are combinations of them.", "The electrons with a U may settle in several states, and this is the lowest that a search found in this cell.", "The band gap is direct, at a point near k = (0.67, −0.33, 0.03). Both edges of the gap belong to the majority spin. The valence bands are as high at Γ, to within 0.01 eV. Here k is in the reciprocal axes of the conventional cell."]}, "run_times": {"relaxation_and_ground_state": ["The learned potential PET-OMat, first guess at the structure, which DFT may not use (18 atoms): 7 s on 4 vCPUs (Intel Xeon).", "r²SCAN+U single point, 8 runs (18 atoms): from 20 s (18 k-points, light settings) to 77 s (18 k-points, spin-polarised) on 4 vCPUs (Intel Xeon), summing to 6.7 min.", "r²SCAN+U single point, 3 runs (36 atoms, 16 k-points, spin-polarised, light settings): 54 to 83 s each on 16 vCPUs (Intel Xeon), summing to 3.3 min.", "r²SCAN+U search for the lowest filling of the orbitals, 2 runs (18 atoms, 3 k-points, spin-polarised, light settings): 21 to 27 s each on 4 vCPUs (Intel Xeon).", "r²SCAN+U relaxation, 4 runs (18 atoms, spin-polarised): from 34 s (18 k-points, 2 steps) to 2.4 min (81 k-points, 2 steps) on 16 vCPUs (Intel Xeon), summing to 6.4 min.", "r²SCAN+U single point with band energies, 3 runs (18 atoms, spin-polarised): from 32 s (12 k-points, bands at 12 k-points) to 80 s (81 k-points, bands at 33 k-points) on 16 vCPUs (Intel Xeon), summing to 2.5 min.", "r²SCAN+U+SOC single point with band energies, 2 runs (18 atoms, 12 k-points): 2.6 min (bands at 12 k-points) and 6.5 min (with a search for the band edges over many further k-points) on 16 vCPUs (Intel Xeon).", "Together these used 6.2 vCPU-hours."]}}